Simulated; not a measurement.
{"formula": "RbInTe2", "space_group": "I4/mcm", "property": "Bader charges", "method": {"name": "r²SCAN+rVV10, with Bader's analysis of the density", "program": "our DFT code", "known_error": "In our tests on over 100 crystals, our DFT code's and VASP's mean charges of an element differed by 0.01 e in the median, and by about 0.3 e at most, in perchlorates, where our DFT code's match a calculation with all the electrons."}, "notes": ["A Bader charge is not an oxidation state: in a salt it's usually smaller, and in an alloy it also counts how the atoms share the space.", "Our own script averages the atoms' charges, and gives any maximum of the density on a bond between two like atoms of a non-metal or metalloid to those atoms.", "The values leave out spin–orbit coupling.", "The remaining notes are on the crystal's structure and ground state.", "The gap in r²SCAN+rVV10 is typically 20 to 30% too narrow, by our tests.", "With spin–orbit coupling a gap in r²SCAN+rVV10 is usually too narrow, so it needn't be nearer the real one than the gap without."], "structure": {"cell": {"a": 8.817, "c": 7.39}, "sites": [["Rb", "4a", 0, 0, 0.25], ["In", "4b", 0, 0.5, 0.25], ["Te", "8h", 0.1717, 0.6717, 0]], "relaxed_in": "r²SCAN+rVV10", "starting_structure": "a calculated one from the Materials Project"}, "values": {"mean_charges_e": {"Rb": 0.78, "In": 0.83, "Te": -0.81}, "mean_basin_volumes_Å3": {"Rb": 27.4, "In": 23.2, "Te": 46.5}}, "ground_state": {"method": "r²SCAN+rVV10", "program": "our DFT code", "energy_above_hull_meV_per_atom": 0, "magnetic_order": "none"}, "run_times": {"this_property": ["Our DFT code, r²SCAN+rVV10 single point with Bader charges (8 atoms, 5×5×5 k-mesh): 23 s on 4 vCPUs (AMD EPYC)."]}}